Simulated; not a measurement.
{"formula": "K2PdP2", "space_group": "Cmcm", "property": "electric field gradients and quadrupole couplings", "method": {"name": "r²SCAN+rVV10", "program": "dft", "known_error": "In our tests on 74 crystals, 83 quadrupole couplings of various elements lay typically 10% from the measured ones, and within 25% four times in five, though small ones can be far off."}, "notes": ["The gradients are for atoms at rest. Vzz is the tensor's principal value of largest size. A coupling is the size of eQVzz/h, for the isotope's tabulated quadrupole moment Q (Stone, IAEA, INDC(NDS)-0833, 2021). A site's number counts its element's sites in the structure's order."], "caution": "Some of these results are doubtful; see the notes after them.", "values": {"sites": {"K1": {"Vzz_1e21_V_per_m2": -1.76, "asymmetry": 0.91, "Vzz_axis": "along b", "isotope": "39K", "quadrupole_coupling_size_MHz": 2.57, "highest_NQR_line_MHz": 1.45}, "K2": {"Vzz_1e21_V_per_m2": 2.07, "asymmetry": 0.77, "Vzz_axis": "along b", "isotope": "39K", "quadrupole_coupling_size_MHz": 3.02, "highest_NQR_line_MHz": 1.65}, "Pd": {"Vzz_1e21_V_per_m2": null}, "P": {"Vzz_1e21_V_per_m2": 4.15, "asymmetry": 0.27}}}, "structure": {"cell": {"a": 6.281, "b": 14.015, "c": 5.838}, "sites": [["K", "4c", 0, 0.2098, 0.25], ["K", "4c", 0, 0.5797, 0.25], ["Pd", "4a", 0, 0, 0], ["P", "8g", 0.1726, 0.8876, 0.25]], "relaxed_in": "r²SCAN+rVV10", "starting_structure": "a calculated one from the Materials Project"}, "ground_state": {"method": "r²SCAN+rVV10", "program": "dft", "energy_above_hull_meV_per_atom": 0, "magnetic_order": "none"}, "notes_on_the_results": {"notes": ["In 10²¹ V/m², Vzz comes out as +3.97 (asymmetry 0.32) at Pd. That isn't given as a value, since it's what is left of large parts that cancel, on which our codes have disagreed.", "Where the asymmetry is near 1, Vzz's sign and axis say little.", "The remaining notes are on the crystal's structure and ground state.", "At its size, the gap in r²SCAN+rVV10 is typically 20 to 40% too narrow, by our tests, and can be under half the real one."]}, "run_times": {"this_property": ["r²SCAN+rVV10 single point with electric field gradients (10 atoms, 160 k-points): 13 s on 4 vCPUs (AMD EPYC)."]}}